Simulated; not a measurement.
{"formula": "LiInCl2", "space_group": "Ima2", "property": "electric field gradients and quadrupole couplings", "method": {"name": "r²SCAN+rVV10", "program": "dft", "known_error": "In our tests on 74 crystals, 83 quadrupole couplings of various elements lay typically 10% from the measured ones, and within 25% four times in five, though small ones can be far off."}, "notes": ["The gradients are for atoms at rest. Vzz is the tensor's principal value of largest size. A coupling is the size of eQVzz/h, for the isotope's tabulated quadrupole moment Q (Stone, IAEA, INDC(NDS)-0833, 2021). A site's number counts its element's sites in the structure's order.", "Spin–orbit coupling is left out, which can move the gradients at and beside In. In our tests it moved some heavy elements' by next to nothing, and Bi's in Bi₂Se₃ by over half.", "The remaining notes are on the crystal's structure and ground state.", "The gap of a halide in r²SCAN+rVV10 is typically 25 to 35% too narrow, by our tests."], "caution": "Some of these results are doubtful; see the notes after them.", "structure": {"cell": {"a": 6.943, "b": 9.274, "c": 6.223}, "sites": [["Li", "4b", 0.25, 0.1355, 0], ["In", "4b", 0.25, 0.6484, 0.0523], ["Cl", "4a", 0, 0, 0.8471], ["Cl", "4b", 0.25, 0.1284, 0.3702]], "relaxed_in": "r²SCAN+rVV10", "starting_structure": "a calculated one from the Alexandria database"}, "values": {"sites": {"Li": {"Vzz_1e21_V_per_m2": 0.042, "asymmetry": 0.51, "isotope": "7Li", "quadrupole_coupling_size_MHz": 0.041, "highest_NQR_line_MHz": 0.021}, "In": {"Vzz_1e21_V_per_m2": -7.36, "asymmetry": 0.61, "isotope": "115In", "quadrupole_coupling_size_MHz": 137, "highest_NQR_line_MHz": 22.2}, "Cl1": {"Vzz_1e21_V_per_m2": -1.81, "asymmetry": 0.94, "Vzz_axis": "at 28° to its shortest bond (to Li)", "isotope": "35Cl", "quadrupole_coupling_size_MHz": 3.58, "highest_NQR_line_MHz": 2.04}, "Cl2": {"Vzz_1e21_V_per_m2": 4.2, "asymmetry": 0.33, "Vzz_axis": "at 71° to its shortest bond (to Li)", "isotope": "35Cl", "quadrupole_coupling_size_MHz": 8.29, "highest_NQR_line_MHz": 4.22}}}, "ground_state": {"method": "r²SCAN+rVV10", "program": "dft", "energy_above_hull_meV_per_atom": 34, "magnetic_order": "none"}, "notes_on_the_results": {"notes": ["By Löwdin's projections, Cl1's p orbital along the axis of Vzz holds 1.91 electrons, and the two across it 1.83 each on average; Cl2's p orbital along the axis of Vzz holds 1.81 electrons, and the two across it 1.91 each on average. These counts move charge from anions to cations, so they compare only between sites with like neighbours, and to about 0.03 electron. In our tests an imbalance of under 0.2 electron followed the gradient poorly.", "Where the asymmetry is near 1, Vzz's sign and axis say little.", "The remaining notes are on the crystal's structure and ground state.", "The crystal's relaxation began in space group Pna2_1 with 16 atoms in the primitive cell, and ended within 0.03 Å of the higher symmetry of space group Ima2."]}, "run_times": {"this_property": ["r²SCAN+rVV10 single point with electric field gradients (8 atoms, 192 k-points): 31 s on 4 vCPUs (Intel Xeon).", "r²SCAN+rVV10 single point (8 atoms, 192 k-points): 36 s on 4 vCPUs (Intel Xeon).", "Together these used 4.5 vCPU-minutes."]}}